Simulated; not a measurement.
{"conductor": "Ir (fcc)", "space_group": "Fm-3m (225)", "shape": "a free-standing (110) film", "atoms_in_the_bare_cut's_repeat": "Ir8", "cover_on_the_upper_face": "N", "nominal_thickness_nm_at_r²SCAN's_lattice": 1.09, "series": ["The (110) films of Ir (fcc), with N on the upper face", "Covers on the 1.09 nm (110) film of Ir (fcc)"], "about": "The ballistic conductance counts the channels that are open along the current, with the atoms at rest. It's the most that this perfect periodic structure could pass, with ideal contacts, and isn't a resistivity: a real line conducts far less once it's longer than a mean free path, and roughness can scatter its surface's states most.", "method": "Plane-wave PAW DFT in VASP, in r²SCAN, PBEsol, RPBE and PBEsol+SOC, at 450 eV, with the datasets N and Ir, about 13 Å of vacuum and no dipole correction. The structure is r²SCAN's, and in PBEsol and RPBE it's scaled evenly to that method's own bulk volume, without being relaxed again. PBEsol+SOC adds spin–orbit coupling to PBEsol's converged potential, without further self-consistency. The self-consistent run, which gives the work function, has a Gaussian smearing of 0.06 eV, and k-points that span 60 Å or more. In its fixed potential we took the bands and their slopes at 204 k-points in r²SCAN. Our own script then continued each level linearly across its cell of that mesh, found the chemical potential at 300 K, and averaged the number of open channels over the electrons' energies. The bulk's values are calculated likewise, along the same direction. The nominal thickness is that of a layer that holds the conductor's atoms at the bulk's mean volume for an atom. The adsorption energy is over the bare film and half of a molecule of N2, at 0 K and with no zero-point energy, so a negative one binds. 1 fΩ m² is 10⁻¹⁵ Ω m², and one quantum is 77.5 µS.", "structure_found_by": "It's a flat cut through the crystal. It keeps r²SCAN's bulk lattice along its plane, in the shortest repeat. PBEsol relaxed all its atoms, both as cut and from a shaken start with no symmetry. The shaken one ended no lower, to within 5 meV, so r²SCAN then relaxed the other. Longer repeats and other packings weren't searched, so it needn't be the lowest form, and a real film might reconstruct or break up. One N atom in each repeat was then set on the upper face at 6 places in turn, and the whole film was shaken and relaxed in PBEsol. Those ended up to 0.33 eV apart, and r²SCAN relaxed the lowest, in any symmetry that it nearly had and that cost it no energy. It did the same for the next that was over 0.02 eV higher, and this is the lower of the two. Other coverages, other orders and starts beneath the face weren't tried. The cover has one atom in each repeat of the bare film, or 9.5 per nm². It's perfectly ordered, so it changes the bands but scatters nothing. Its atoms lie 2.7 Å apart, in rows that are 3.9 Å apart and run at 0° to [1-10] and 90° to [001]. r²SCAN's relaxation has 0.1 eV of smearing, and k-points that span 40 Å or more. With those it also tried a start with parallel moments and one with mixed signs. No moment of 0.1 μB stayed that lowers the cell by 3 meV, so the final runs start with no spin. The bare film, with which it's compared, is magnetic.", "tests": "Our sums gave free electrons' exact conductance within 1% in one, two and three dimensions, but they can miscount at a node or a small gap, usually upwards, unless the mesh there is very fine. Several metals' bulk conductances are within about 1% of those that a second code, our DFT code, gave by another method, and CoSi's and CuAl2's within 3%. A finer mesh moved most tested bulks' by at most about 1%. In seven films, of Cu, Ru, Mo, NiAl, MoP, CoSi and NbAs, a cutoff of 600 eV, 5 Å more vacuum, denser k-points or a finer mesh for the bands moved r²SCAN's conductance by at most 1.1%, its excess energy by 0.4% and its work function by 0.03 eV (0.7%). ", "lab_check": "The conductance hasn't been checked against measurements. The work functions missed our check, on 24 clean faces of ten elements, in films of 1.5 nm or more, against Derry, Kern and Worth's recommended values (as arXiv:1902.07811 quotes them). On average r²SCAN's were 0.28 eV (5.9%) off, PBEsol's 0.20 eV (4.2%) and RPBE's 0.41 eV (8.7%), mostly too low, where our mark was 5%. Their changes between faces were 38 to 43% off, against a mark of 35%, though about 89% had the right sign.", "doubts": ["Some of these results are doubtful; see the notes after them."], "results": {"r²SCAN": {"ballistic_conductance_along": {"[1-10]": {"in_quanta_of_2e2_over_h_per_nm_of_width": 20.3, "per_area_of_the_cross_section_per_fOhm_m2": 1.45, "the_bulk's_per_fOhm_m2": 2.01, "over_the_bulk's": 0.721, "over_the_bare_film's": 0.94, "quanta_with_the_chemical_potential_shifted_by_eV": {"-0.2": 20.1, "-0.1": 19.8, "+0.1": 19.9, "+0.2": 19.2}, "conductivity_over_the_bulk's_if_all_states_had_one_lifetime": 0.478}, "[001]": {"in_quanta_of_2e2_over_h_per_nm_of_width": 14.2, "per_area_of_the_cross_section_per_fOhm_m2": 1.01, "the_bulk's_per_fOhm_m2": 2.02, "over_the_bulk's": 0.498, "over_the_bare_film's": 0.807, "quanta_with_the_chemical_potential_shifted_by_eV": {"-0.2": 12.9, "-0.1": 13.9, "+0.1": 13.7, "+0.2": 13.5}, "conductivity_over_the_bulk's_if_all_states_had_one_lifetime": 0.21}}, "density_of_states_at_the_chemical_potential_per_eV_and_atom_of_the_conductor": 1.11, "the_bulk's_density_of_states": 0.876, "mean_of_the_two_faces'_work_functions_eV": 5.21, "adsorption_energy_eV_per_atom": 0.59}, "PBEsol": {"lengths_scaled_by": 0.9951, "ballistic_conductance_along": {"[1-10]": {"in_quanta_of_2e2_over_h_per_nm_of_width": 20.5, "per_area_of_the_cross_section_per_fOhm_m2": 1.46, "the_bulk's_per_fOhm_m2": 2.04, "over_the_bulk's": 0.715, "over_the_bare_film's": 0.877, "quanta_with_the_chemical_potential_shifted_by_eV": {"-0.2": 20.3, "-0.1": 19.8, "+0.1": 20.2, "+0.2": 19.4}, "conductivity_over_the_bulk's_if_all_states_had_one_lifetime": 0.467}, "[001]": {"in_quanta_of_2e2_over_h_per_nm_of_width": 14.4, "per_area_of_the_cross_section_per_fOhm_m2": 1.03, "the_bulk's_per_fOhm_m2": 2.06, "over_the_bulk's": 0.5, "over_the_bare_film's": 0.733, "quanta_with_the_chemical_potential_shifted_by_eV": {"-0.2": 13.2, "-0.1": 14.0, "+0.1": 14.0, "+0.2": 13.5}, "conductivity_over_the_bulk's_if_all_states_had_one_lifetime": 0.21}}, "density_of_states_at_the_chemical_potential_per_eV_and_atom_of_the_conductor": 1.16, "the_bulk's_density_of_states": 0.895, "mean_of_the_two_faces'_work_functions_eV": 5.27, "adsorption_energy_eV_per_atom": 0.31}, "RPBE": {"lengths_scaled_by": 1.0091, "ballistic_conductance_along": {"[1-10]": {"in_quanta_of_2e2_over_h_per_nm_of_width": 20.2, "per_area_of_the_cross_section_per_fOhm_m2": 1.42, "the_bulk's_per_fOhm_m2": 1.99, "over_the_bulk's": 0.715, "over_the_bare_film's": 0.869, "quanta_with_the_chemical_potential_shifted_by_eV": {"-0.2": 20.4, "-0.1": 19.6, "+0.1": 19.9, "+0.2": 19.0}, "conductivity_over_the_bulk's_if_all_states_had_one_lifetime": 0.469}, "[001]": {"in_quanta_of_2e2_over_h_per_nm_of_width": 14.0, "per_area_of_the_cross_section_per_fOhm_m2": 0.989, "the_bulk's_per_fOhm_m2": 2.01, "over_the_bulk's": 0.492, "over_the_bare_film's": 0.715, "quanta_with_the_chemical_potential_shifted_by_eV": {"-0.2": 12.8, "-0.1": 13.6, "+0.1": 13.8, "+0.2": 13.5}, "conductivity_over_the_bulk's_if_all_states_had_one_lifetime": 0.205}}, "density_of_states_at_the_chemical_potential_per_eV_and_atom_of_the_conductor": 1.24, "the_bulk's_density_of_states": 0.967, "mean_of_the_two_faces'_work_functions_eV": 5.03, "adsorption_energy_eV_per_atom": 0.92}, "PBEsol+SOC": {"lengths_scaled_by": 0.9951, "ballistic_conductance_along": {"[1-10]": {"in_quanta_of_2e2_over_h_per_nm_of_width": 18.6, "per_area_of_the_cross_section_per_fOhm_m2": 1.33, "the_bulk's_per_fOhm_m2": 1.94, "over_the_bulk's": 0.684, "over_the_bare_film's": 0.988, "quanta_with_the_chemical_potential_shifted_by_eV": {"-0.2": 19.3, "-0.1": 18.7, "+0.1": 17.4, "+0.2": 18.1}, "conductivity_over_the_bulk's_if_all_states_had_one_lifetime": 0.437}, "[001]": {"in_quanta_of_2e2_over_h_per_nm_of_width": 11.6, "per_area_of_the_cross_section_per_fOhm_m2": 0.831, "the_bulk's_per_fOhm_m2": 1.95, "over_the_bulk's": 0.427, "over_the_bare_film's": 0.803, "quanta_with_the_chemical_potential_shifted_by_eV": {"-0.2": 11.9, "-0.1": 11.5, "+0.1": 10.8, "+0.2": 11.2}, "conductivity_over_the_bulk's_if_all_states_had_one_lifetime": 0.168}}, "density_of_states_at_the_chemical_potential_per_eV_and_atom_of_the_conductor": 1.14, "the_bulk's_density_of_states": 0.91}}, "agreement_on_the_conductance_per_area": {"[1-10]": {"range_across_methods_as_percent_of_their_mean": 9, "it_is": "below the bulk's in every method"}, "[001]": {"range_across_methods_as_percent_of_their_mean": 21, "it_is": "below the bulk's in every method"}}, "inside_the_film": {"about": "In r²SCAN. The shares of the conductance along [1-10] weigh each state by its projections on the atoms' spheres, which favour d orbitals.", "layers": 8, "spacings_of_the_top_layers_in_the_bulk_and_here_A": [[1.362, 1.562], [1.362, 1.427], [1.362, 1.332]], "the_cover": {"atoms_per_nm2": 9.5, "height_over_the_conductor's_highest_atom_A": 0.06, "bonds_within_1.25_times_its_shortest_A": {"Ir": [1.93, 1.93, 2.11, 2.11]}, "percent_of_the_conductance": 1.5}, "percent_of_the_conductance_by_layer_from_the_top": [["Ir", 11.1], ["Ir", 12.6], ["Ir", 13.4], ["Ir", 10.5], ["Ir", 10.4], ["Ir", 11.0], ["Ir", 13.4], ["Ir", 15.9]]}, "structure_in_r²SCAN": {"repeat_A": [[2.724, 0.0, 0.0], [0.0, 3.8524, 0.0]], "currents'_directions": {"[1-10]": [1.0, 0.0, 0.0], "[001]": [0.0, 1.0, 0.0]}, "atoms_A": [["Ir", 1.427, 1.933, 7.602], ["Ir", 0.065, 0.007, 8.786], ["Ir", 1.427, 1.933, 10.196], ["Ir", 0.065, 0.007, 11.559], ["Ir", 1.427, 1.933, 12.888], ["Ir", 0.065, 0.007, 14.22], ["Ir", 1.427, 1.933, 15.646], ["Ir", 0.065, 0.007, 17.208], ["N", 0.065, 1.933, 17.264]]}, "notes_on_the_results": {"doubts": ["In r²SCAN the cover is unstable to its molecules at this coverage.", "Of the bare film. A start with moments didn't settle or gave no result, so a lower magnetic state may be missed.", "Of the bare film. It has moments in r²SCAN, unlike the bulk in these runs. r²SCAN tends to overestimate a metal's moments, so they may be too large or spurious.", "Of the bare film. The methods differ by over half on the largest moment, which is part of their spread."]}, "run_times": ["r²SCAN relaxation of a bulk crystal, in VASP, 2 runs (1 atoms): 13 to 29 s each on 16 vCPUs (AMD EPYC).", "r²SCAN bands of a bulk crystal, in VASP (1 atoms): 200 s on 16 vCPUs (AMD EPYC).", "PBEsol relaxation of a bulk crystal, in VASP, 2 runs (1 atoms): 6 to 26 s each on 16 vCPUs (AMD EPYC).", "PBEsol bands of a bulk crystal, in VASP (1 atoms): 95 s on 16 vCPUs (AMD EPYC).", "RPBE relaxation of a bulk crystal, in VASP, 2 runs (1 atoms): 7 to 15 s each on 16 vCPUs (AMD EPYC).", "RPBE bands of a bulk crystal, in VASP (1 atoms): 379 s on 16 vCPUs (AMD EPYC).", "PBEsol bands with spin–orbit coupling of a bulk crystal, in VASP (1 atoms): 740 s on 16 vCPUs (AMD EPYC).", "PBEsol relaxation of a film, in VASP, 10 runs (8 to 9 atoms): 47 to 1,564 s each on 16 vCPUs (AMD EPYC, Intel Xeon).", "r²SCAN relaxation of a film, in VASP, 4 runs (8 to 9 atoms): 339 to 953 s each on 16 vCPUs (AMD EPYC).", "r²SCAN single point of a film, in VASP, 9 runs (8 to 9 atoms): 393 to 1,521 s each on 16 vCPUs (AMD EPYC, Intel Xeon).", "r²SCAN bands of a film, in VASP, 2 runs (8 to 9 atoms): 1,035 to 1,954 s each on 16 vCPUs (AMD EPYC).", "r²SCAN single point of a bulk crystal, in VASP (1 atoms): 80 s on 16 vCPUs (AMD EPYC).", "PBEsol bands of a film, in VASP, 2 runs (8 to 9 atoms): 296 to 640 s each on 16 vCPUs (AMD EPYC, Intel Xeon).", "PBEsol single point of a film, in VASP, 2 runs (8 atoms): 286 to 307 s each on 16 vCPUs (AMD EPYC).", "PBEsol single point of a bulk crystal, in VASP (1 atoms): 35 s on 16 vCPUs (Intel Xeon).", "RPBE bands of a film, in VASP, 2 runs (8 to 9 atoms): 395 to 918 s each on 16 vCPUs (AMD EPYC).", "RPBE single point of a film, in VASP, 2 runs (8 atoms): 300 to 318 s each on 16 vCPUs (AMD EPYC, Intel Xeon).", "RPBE single point of a bulk crystal, in VASP (1 atoms): 23 s on 16 vCPUs (Intel Xeon).", "PBEsol bands with spin–orbit coupling of a film, in VASP, 2 runs (8 to 9 atoms): 863 to 1,387 s each on 16 vCPUs (AMD EPYC).", "r²SCAN relaxation of a molecule, in VASP, 2 runs (2 atoms): 21 to 35 s each on 16 vCPUs (AMD EPYC).", "r²SCAN single point of a molecule, in VASP (2 atoms): 20 s on 16 vCPUs (AMD EPYC).", "PBEsol relaxation of a molecule, in VASP, 2 runs (2 atoms): 8 to 25 s each on 16 vCPUs (AMD EPYC, Intel Xeon).", "PBEsol single point of a molecule, in VASP (2 atoms): 11 s on 16 vCPUs (AMD EPYC).", "RPBE relaxation of a molecule, in VASP, 2 runs (2 atoms): 7 to 18 s each on 16 vCPUs (AMD EPYC, Intel Xeon).", "RPBE single point of a molecule, in VASP (2 atoms): 19 s on 16 vCPUs (AMD EPYC)."]}